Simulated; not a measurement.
{"formula": "CuNi2S4", "space_group": "Cmmm", "property": "electric field gradients and quadrupole couplings", "method": {"name": "r²SCAN", "program": "our DFT code", "known_error": "In our tests on 74 crystals, none a known magnet or with a U, 83 quadrupole couplings lay typically 10% from the measured ones, but small ones can be far off, and in four salts with nearly degenerate d orbitals Fe's Mössbauer splittings were mostly 1.6 to 3 times too large."}, "notes": ["The gradients are for atoms at rest. Vzz is the tensor's principal value of largest size. A coupling is the size of eQVzz/h, for the isotope's tabulated quadrupole moment Q (Stone, IAEA, INDC(NDS)-0833, 2021). A site's number counts its element's sites in the structure's order.", "The gradients are those of the magnetic state, whose order, uneven filling of the orbitals or slight distortion can give a site a gradient or an asymmetry that the structure's symmetry forbids. Where it makes a site's atoms differ, the largest is given. An NQR line leaves out the hyperfine field of that order, which would split it.", "The remaining notes are on the crystal's structure and ground state.", "Without a U, r²SCAN can turn an insulating sulfide or selenide with moments into a metal, as r²SCAN did GaV₄S₈ in our tests, though most such metals had no gap in HSE06 either."], "caution": "Some of these results are doubtful; see the notes after them.", "structure": {"cell": {"a": 6.58, "b": 9.869, "c": 6.712}, "sites": [["Cu", "4i", 0, 0.3541, 0], ["Ni", "4f", 0.25, 0.25, 0.5], ["Ni", "4k", 0, 0, 0.2537], ["S", "4g", 0.2317, 0, 0], ["S", "4h", 0.2344, 0, 0.5], ["S", "8n", 0, 0.2299, 0.2773]], "relaxed_in": "r²SCAN", "starting_structure": "a calculated one, made by putting other elements into a structure from the Materials Project or the Crystallography Open Database and relaxing it with the learned potential PET-OMat"}, "values": {"sites": {"Cu": {"Vzz_1e21_V_per_m2": -1.26, "asymmetry": 0.3, "Vzz_axis": "along a", "isotope": "63Cu", "quadrupole_coupling_size_MHz": 6.69, "highest_NQR_line_MHz": 3.4}, "Ni1": {"Vzz_1e21_V_per_m2": -2.17, "asymmetry": 0.25, "isotope": "61Ni", "quadrupole_coupling_size_MHz": 8.51, "highest_NQR_line_MHz": 4.3}, "Ni2": {"Vzz_1e21_V_per_m2": 0.93, "asymmetry": 0.8, "isotope": "61Ni", "quadrupole_coupling_size_MHz": 3.63, "highest_NQR_line_MHz": 2.0}, "S1": {"Vzz_1e21_V_per_m2": -9.82, "asymmetry": 0.06, "isotope": "33S", "quadrupole_coupling_size_MHz": 16.5, "highest_NQR_line_MHz": 8.24}, "S2": {"Vzz_1e21_V_per_m2": 0.93, "asymmetry": 0.33, "isotope": "33S", "quadrupole_coupling_size_MHz": 1.56, "highest_NQR_line_MHz": 0.794}, "S3": {"Vzz_1e21_V_per_m2": 3.42, "asymmetry": 0.34, "isotope": "33S", "quadrupole_coupling_size_MHz": 5.73, "highest_NQR_line_MHz": 2.92}}}, "ground_state": {"method": "r²SCAN", "program": "our DFT code", "energy_above_hull_meV_per_atom": 21, "magnetic_order": "antiferromagnetic"}, "notes_on_the_results": {"notes": ["By Löwdin's projections, Cu's d orbitals hold 9.65 electrons, and dxy + dx²−y² − (dxz + dyz)/2 − dz² is −0.02, with z along the axis of Vzz. These counts move charge from anions to cations, so they compare only between sites with like neighbours, and to about 0.03 electron. A positive imbalance makes Vzz more positive, but uneven p orbitals, which aren't counted, often outweigh it.", "The gradient at Ni1 and Ni2 is less sure than the known error says. In our repeats of gradients over 0.3 × 10²¹ V/m² that passed our other checks, our DFT code's and VASP's sizes differed by over a quarter at 17 of 48 sites of Ni and 12 of 44 of Ir, against 4% of all others.", "At Ni1, Ni2, S1, S2 and S3, a coarser mesh of k-points may change the gradient by up to a quarter, or by 0.04 × 10²¹ V/m² where it is small.", "The remaining notes are on the crystal's structure and ground state.", "The crystal lies 21 meV per atom above another structure of this formula, one built by analogy with a form of CuCo₂S₄, in space group Fd-3m.", "DFT often gives a metal weak moments that the real one lacks, so this one's may not be real."]}, "run_times": {"this_property": ["Our DFT code, r²SCAN single point with electric field gradients, 2 runs (28 atoms, spin-polarised): 62 s (135 k-points) and 2.3 min (256 k-points) on 16 vCPUs (Intel Xeon).", "Our DFT code, r²SCAN single point (28 atoms, 256 k-points, spin-polarised): 2.3 min on 16 vCPUs (Intel Xeon).", "Together these used 90 vCPU-minutes."]}}